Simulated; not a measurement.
{"formula": "BaWTeO5F2", "space_group": "P2_1/c", "property": "band gap under pressure", "method": {"name": "r²SCAN, from cells of slightly less and more volume with the shape and atoms relaxed, at 0 K", "program": "dft", "known_error": "In our tests of r²SCAN on nine mostly stiff crystals without moments, the gap's dE/d ln V was on average 1.0 eV from the measured one and its dE/dP 7 meV per GPa, though a soft crystal's error per GPa can be many times that."}, "notes": ["The slopes leave out spin–orbit coupling, which can change them.", "The remaining notes are on the crystal's structure and ground state.", "In a wide-gap oxide of Ti, V, Nb, Ta, Mo or W, the gap in r²SCAN is typically 0 to 15% below the measured edge of absorption, by our tests."], "values": {"gap_slope_with_pressure_meV_per_GPa": -65.6, "gap_slope_with_log_volume_eV": 2.66, "least_direct_gap_slope_with_log_volume_eV": 2.66, "hydrostatic_bulk_modulus_GPa": 40.6}, "structure": {"cell": {"a": 5.488, "b": 9.968, "c": 12.33, "beta": 115.14}, "sites": [["Ba", "4e", 0.0793, 0.044, 0.3378], ["W", "4e", 0.3875, 0.2349, 0.641], ["Te", "4e", 0.4287, 0.6114, 0.5714], ["O", "4e", 0.2657, 0.736, 0.7684], ["O", "4e", 0.2885, 0.0984, 0.15], ["O", "4e", 0.2925, 0.1617, 0.7588], ["O", "4e", 0.2897, 0.5147, 0.408], ["O", "4e", 0.4083, 0.2495, 0.9852], ["F", "4e", 0.0002, 0.6715, 0.9718], ["F", "4e", 0.4163, 0.0309, 0.5999]], "relaxed_in": "r²SCAN", "starting_structure": "a measured one from the Crystallography Open Database"}, "ground_state": {"method": "r²SCAN", "program": "dft", "energy_above_hull_meV_per_atom": 0, "band_gap_eV": 3.68, "band_gap_with_spin_orbit_eV": 3.63, "magnetic_order": "none"}, "notes_on_the_results": {"notes": ["With 2% less and more volume (steps of 0.02 in ln V), and the shape and atoms relaxed, the pressure changes by +0.88 and −0.74 GPa, which is a bulk modulus of 40.6 GPa. Each 1% of volume changes a by 0.46%, b by 0.51% and c by 0.11%, and the angles too.", "The r²SCAN gap changes by −56 meV when squeezed and by +50 meV when stretched, so dE/d ln V is 2.66 eV and dE/dP is −65.6 meV per GPa.", "The gap stays direct, so the least direct gap has nearly the same slope."]}, "run_times": {"this_property": ["r²SCAN relaxation in a fixed cell, 7 runs (40 atoms, 72 k-points): from 48 s (4 steps) to 99 s (8 steps) on 16 vCPUs (AMD EPYC), summing to 8.8 min.", "r²SCAN single point with band energies, 3 runs (40 atoms, 16 k-points, bands at 73 k-points): 28 to 34 s each on 16 vCPUs (AMD EPYC), summing to 91 s.", "Together these used 2.7 vCPU-hours."]}}